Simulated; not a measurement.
{"formula": "LiAg5F6", "space_group": "C2/m", "property": "Bader charges", "method": {"name": "r²SCAN, with Bader's analysis of the density", "program": "our DFT code", "known_error": "In our tests on over 100 crystals, our DFT code's and VASP's mean charges of an element differed by 0.01 e in the median, and by about 0.3 e at most, in perchlorates, where our DFT code's match a calculation with all the electrons."}, "notes": ["A Bader charge is not an oxidation state: in a salt it's usually smaller, and in an alloy it also counts how the atoms share the space.", "Our own script averages the atoms' charges, and gives any maximum of the density on a bond between two like atoms of a non-metal or metalloid to those atoms.", "The remaining notes are on the crystal's structure and ground state.", "r²SCAN puts Cu's and Ag's filled d levels too high, so such a compound's gap is typically 1 to 2 eV too narrow, and can close."], "values": {"mean_charges_e": {"Li": 0.92, "Ag": 0.73, "F": -0.76}, "mean_basin_volumes_Å3": {"Li": 3.0, "Ag": 16.9, "F": 12.0}}, "structure": {"cell": {"a": 6.212, "b": 9.752, "c": 5.561, "beta": 108.92}, "sites": [["Li", "2a", 0, 0, 0], ["Ag", "2d", 0, 0.5, 0.5], ["Ag", "4g", 0, 0.3485, 0], ["Ag", "4h", 0, 0.1917, 0.5], ["F", "4i", 0.1957, 0, 0.7577], ["F", "8j", 0.2122, 0.1453, 0.2139]], "relaxed_in": "r²SCAN", "starting_structure": "a calculated one from the Alexandria database"}, "ground_state": {"method": "r²SCAN", "program": "our DFT code", "energy_above_hull_meV_per_atom": 28, "magnetic_order": "none"}, "run_times": {"this_property": ["Our DFT code, r²SCAN single point with Bader charges (12 atoms, 240 k-points): 19 s on 4 vCPUs (AMD EPYC)."]}}